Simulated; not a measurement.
{"formula": "RbZrCl5", "space_group": "C2/c", "property": "band gap", "method": {"name": "HSE06, without phonons or spin–orbit coupling, but for the values that name the coupling", "program": "dft"}, "notes": ["HSE06's band edges were sought on its k-mesh, at points where the ground state's bands lie at or near their edges, and where its own levels pointed to a narrower gap. So a place that symmetry doesn't fix is usually taken from those bands, and is only rough.", "Coordinates of k are in the reciprocal axes of the conventional cell."], "caution": "The crystal's structure or ground state is in some doubt; see the notes after the results.", "structure": {"cell": {"a": 11.951, "b": 7.174, "c": 10.362, "beta": 114.46}, "sites": [["Rb", "4e", 0, 0.4982, 0.25], ["Zr", "4a", 0, 0, 0], ["Cl", "4e", 0, 0.0308, 0.25], ["Cl", "8f", 0.1277, 0.2782, 1.0486], ["Cl", "8f", 0.1781, 0.1986, 0.6027]], "relaxed_in": "r²SCAN+rVV10", "starting_structure": "a calculated one from the Alexandria database"}, "values": {"band_gap_eV": 4.17, "gap_type": "indirect", "valence_top_at": "near k = (0.49, 0.12, −0.01)", "conduction_bottom_at": "Γ", "least_direct_gap_eV": 4.22, "least_direct_gap_at": "near k = (0.27, 0.18, 0)", "band_gap_with_spin_orbit_eV": 4.15}, "ground_state": {"method": "r²SCAN+rVV10", "program": "dft", "energy_above_hull_meV_per_atom": 73, "band_gap_eV": 3.31, "magnetic_order": "none"}, "notes_on_the_results": {"notes": ["At their nearest, the two edges' k-points lie 0.30 Å⁻¹ apart.", "The gap with spin–orbit coupling is HSE06's, less the 0.02 eV that the coupling takes from the gap in r²SCAN on this structure.", "The remaining notes are on the crystal's structure and ground state.", "The crystal's relaxation moved far from the starting structure."], "on_the_method": {"known_error": "In our tests on ten ionic halides to which it gave 4 to 6 eV, HSE06 was 1.1 to 2.6 eV narrower than the measured band gap."}}, "run_times": {"this_property": ["HSE06 single point with band energies (14 atoms, 15 k-points, bands at 8 k-points): 32 s on 16 vCPUs (Intel Xeon).", "r²SCAN single point, 2 runs (14 atoms): 16 s (30 k-points) and 29 s (96 k-points) on 4 vCPUs (Intel Xeon).", "r²SCAN single point with band energies, 3 runs (14 atoms, 30 k-points): from 4 s (bands at 41 k-points) to 18 s (bands at 73 k-points) on 16 vCPUs, summing to 26 s.", "r²SCAN single point with band energies (14 atoms, 30 k-points, bands at 15 k-points): 19 s on 4 vCPUs (Intel Xeon).", "r²SCAN+SOC single point with band energies (14 atoms, 30 k-points, with a search for the band edges over many further k-points): 22 s on 16 vCPUs (Intel Xeon).", "Together these used 26 vCPU-minutes.", "Of these, the runs added for a study of the band edges with spin–orbit coupling (methods run: r²SCAN, r²SCAN+SOC) used 17 vCPU-minutes.", "A calculation may also rest on runs that weren't added for it."]}}